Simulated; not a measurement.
{"formula": "Mg4HgI8", "space_group": "C2/m", "property": "Bader charges", "method": {"name": "r²SCAN+rVV10, with Bader's analysis of the density", "program": "our DFT code", "known_error": "In our tests on over 100 crystals, our DFT code's and VASP's mean charges of an element differed by 0.01 e in the median, and by about 0.3 e at most, in perchlorates, where our DFT code's match a calculation with all the electrons."}, "notes": ["A Bader charge is not an oxidation state: in a salt it's usually smaller, and in an alloy it also counts how the atoms share the space.", "Our own script averages the atoms' charges, and gives any maximum of the density on a bond between two like atoms of a non-metal or metalloid to those atoms.", "The values leave out spin–orbit coupling.", "The remaining notes are on the crystal's structure and ground state.", "The gap of a halide in r²SCAN+rVV10 is typically 25 to 35% too narrow, by our tests."], "structure": {"cell": {"a": 20.207, "b": 4.173, "c": 13.861, "beta": 129.74}, "sites": [["Mg", "4i", 0.1494, 0, 0.4679], ["Mg", "4i", 0.3342, 0, 0.1674], ["Hg", "2a", 0, 0, 0], ["I", "4i", 0.0403, 0, 0.7491], ["I", "4i", 0.2939, 0, 0.9227], ["I", "4i", 0.3365, 0, 0.6649], ["I", "4i", 0.3725, 0, 0.412]], "relaxed_in": "r²SCAN+rVV10", "starting_structure": "a calculated one from the Alexandria database"}, "values": {"mean_charges_e": {"Mg": 1.68, "Hg": -0.01, "I": -0.84}, "mean_basin_volumes_Å3": {"Mg": 6.5, "Hg": 46.3, "I": 47.1}}, "ground_state": {"method": "r²SCAN+rVV10", "program": "our DFT code", "energy_above_hull_meV_per_atom": 56, "magnetic_order": "none"}, "run_times": {"this_property": ["Our DFT code, r²SCAN+rVV10 single point with Bader charges (13 atoms, 96 k-points): 16 s on 16 vCPUs (Intel Xeon)."]}}